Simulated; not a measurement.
{"series": "Knocking Mo, kicked with one shared ligand, off bare Mo(110), along the normal, after a modification (added H)", "what_changes": "the coverage, and with it the site", "about": "These values are gathered from the members' own records, and the series may have further members that aren't given here. A pair of members is compared in the methods that have both. The methods disagree on it if two put it in opposite orders, each by more than any stated margin, and it's otherwise too close to tell if one is within that margin. Signs are counted likewise. A percentage is null where the mean size is within the margin. Agreement between methods doesn't show that they're right.", "quantities": [{"quantity": "the least kick that takes it off, in eV", "methods_and_checks": ["Molecular dynamics in r²SCAN in VASP, on few k-points, with each threshold found to within 3%. Where surfaces are compared, each has one site, chosen for its few bonds to the host, and beside a foreign atom if any is. It needn't be the easiest site. A group's atoms all get the same velocity, and the threshold for a recoil of just one of them could be quite different. A sample was searched again in other functionals. Three thresholds in r²SCAN were checked against electron-beam damage. A threshold's largest part is the energy to free an atom, which was checked by 24 elements' cohesive energies, without zero-point or spin–orbit terms. In r²SCAN those are a mean of 0.36 eV (6%) off, and the differences between elements 0.51 eV (25%), of which 94% have the right sign. The three thresholds meet the marks that were set beforehand, but those differences miss theirs, of 20%, so a comparison between elemental solids is rough."], "members": [{"member": "1 in the cell, or 1.2 per nm²: MoH from atom 48, with 12 bonds to Mo", "note": "Mo leaves.", "r²SCAN": 7.65}, {"member": "3 in the cell, or 3.6 per nm²: MoH from atom 33, with 12 bonds to Mo", "note": "Mo leaves.", "r²SCAN": 7.8}, {"member": "4 in the cell, or 4.8 per nm²: MoH from atom 44, with 13 bonds to H and Mo", "note": "Mo leaves.", "r²SCAN": 7.75}, {"member": "6 in the cell, or 7.2 per nm²: MoH from atom 33, with 13 bonds to H and Mo", "note": "Mo leaves.", "r²SCAN": 7.88}, {"member": "9 in the cell, or 10.7 per nm²: MoH from atom 33, with 14 bonds to H and Mo", "note": "Mo leaves.", "r²SCAN": 8.49}, {"member": "12 in the cell, or 14.3 per nm²: MoH from atom 32, with 14 bonds to H and Mo", "note": "Mo leaves.", "r²SCAN": 8.21}, {"member": "18 in the cell, or 21.5 per nm²: MoH from atom 34, with 14 bonds to H and Mo", "note": "Mo leaves. It probably has to squeeze past another atom.", "r²SCAN": 10.0}, {"member": "24 in the cell, or 28.6 per nm²: MoH from atom 61, with 14 bonds to H and Mo", "note": "Mo leaves. It probably has to squeeze past another atom.", "r²SCAN": 8.16}]}, {"quantity": "the frozen removal energy, in eV", "methods_and_checks": ["In VASP, on few k-points. The energy to take the kicked atoms far away with every atom frozen, theirs and the slab's, as single points on the r²SCAN structure. The slab and the free atoms are each neutral, and each the lowest that a few starting spins led to. The other methods start from r²SCAN's electronic states, and only rVV10 has long-range dispersion. Nothing relaxes, so it's more than a desorption energy. It can't be measured."], "members": [{"member": "1 in the cell, or 1.2 per nm²: MoH from atom 48, with 12 bonds to Mo", "r²SCAN": 8.49, "r²SCAN+rVV10": 8.92, "PBEsol": 9.99, "RPBE": 7.89}, {"member": "3 in the cell, or 3.6 per nm²: MoH from atom 33, with 12 bonds to Mo", "r²SCAN": 8.6, "r²SCAN+rVV10": 9.03, "PBEsol": 10.09, "RPBE": 7.99}, {"member": "4 in the cell, or 4.8 per nm²: MoH from atom 44, with 13 bonds to H and Mo", "r²SCAN": 8.61, "r²SCAN+rVV10": 9.03, "PBEsol": 10.12, "RPBE": 7.97}, {"member": "6 in the cell, or 7.2 per nm²: MoH from atom 33, with 13 bonds to H and Mo", "r²SCAN": 8.77, "r²SCAN+rVV10": 9.2, "PBEsol": 10.29, "RPBE": 8.14}, {"member": "9 in the cell, or 10.7 per nm²: MoH from atom 33, with 14 bonds to H and Mo", "r²SCAN": 8.62, "r²SCAN+rVV10": 9.05, "PBEsol": 10.16, "RPBE": 7.96}, {"member": "12 in the cell, or 14.3 per nm²: MoH from atom 32, with 14 bonds to H and Mo", "r²SCAN": 8.5, "r²SCAN+rVV10": 8.94, "PBEsol": 10.07, "RPBE": 7.85}, {"member": "18 in the cell, or 21.5 per nm²: MoH from atom 34, with 14 bonds to H and Mo", "r²SCAN": 9.06, "r²SCAN+rVV10": 9.49, "PBEsol": 10.62, "RPBE": 8.42}, {"member": "24 in the cell, or 28.6 per nm²: MoH from atom 61, with 14 bonds to H and Mo", "r²SCAN": 7.23, "r²SCAN+rVV10": 7.67, "PBEsol": 8.93, "RPBE": 6.57}], "agreement": {"margin": 0.1, "all methods": {"on_each_member's_sign": {"agree": 8, "disagree": 0}, "on_each_pair's_order": {"agree": 18, "disagree": 0, "too_close_to_tell": 10}}, "r²SCAN+rVV10 against r²SCAN": {"on_each_member's_sign": {"agree": 8, "disagree": 0}, "on_each_pair's_order": {"agree": 22, "disagree": 0, "too_close_to_tell": 6}, "mean_difference": 0.431, "mean_absolute_difference_as_percent_of_the_mean_size": 5.1, "mean_absolute_difference_in_changes_between_members_as_percent_of_their_mean_size": 1.3}, "PBEsol against r²SCAN": {"on_each_member's_sign": {"agree": 8, "disagree": 0}, "on_each_pair's_order": {"agree": 20, "disagree": 0, "too_close_to_tell": 8}, "mean_difference": 1.55, "mean_absolute_difference_as_percent_of_the_mean_size": 18.3, "mean_absolute_difference_in_changes_between_members_as_percent_of_their_mean_size": 13.6}, "RPBE against r²SCAN": {"on_each_member's_sign": {"agree": 8, "disagree": 0}, "on_each_pair's_order": {"agree": 20, "disagree": 0, "too_close_to_tell": 8}, "mean_difference": -0.636, "mean_absolute_difference_as_percent_of_the_mean_size": 7.5, "mean_absolute_difference_in_changes_between_members_as_percent_of_their_mean_size": 5.0}}}]}